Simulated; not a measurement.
{"formula": "YbNi2Ge", "space_group": "P6_3/mmc", "property": "optical response and colour of a metal", "method": {"name": "r²SCAN", "program": "dft", "known_error": "In our tests on 21 metals, its reflectance near 633 nm missed the measured one by 4 percentage points in the median, but by 19 to 28 in copper, TiN and AuAl₂, and in an earlier test by 38 in VN."}, "notes": ["The spectrum is that of independent particles, without local fields or spin–orbit coupling. The free electrons' damping isn't calculated, but taken as 0.1 eV. The transitions between bands are smeared by 0.1 eV, and their lifetimes, which would smooth peaks and dips, are left out.", "A reflectance is a flat surface's at normal incidence, and the colour is that of its mirror reflection in daylight. They and ε are means over polarisations. The film is free-standing and has that mean ε, and the sunlight is AM1.5G. The sphere is far smaller than the wavelength, and a value for a range is a mean over photon energy.", "Correlation, which makes the electrons of a narrow f band heavier, is left out, so the real plasma energies are probably lower. r²SCAN misplaces the f levels of Yb, so the transitions from or to them are unreliable.", "The lowest plasmon is taken as the first energy at which ε₁ rises through zero with an ε₂ under 2, or under 5 if that zero is sharp. The strongest peak of energy loss can lie far higher. Over 8 eV ε₁ often grazes zero, so the plasmon can be many eV wide, and another zero could have counted. Its energy hasn't been tested against measurement.", "The remaining notes are on the crystal's structure and ground state.", "r²SCAN binds trivalent Yb too weakly, by about 0.6 eV for each Yb atom beyond its usual error, and divalent YbCl₂ by 0.4, in our tests against measurement. It also puts Yb's filled 4f levels too high, which narrows the gap of a compound of divalent Yb or closes it."], "caution": "The crystal's structure or ground state is in some doubt; see the notes after the results.", "structure": {"cell": {"a": 4.037, "c": 9.314}, "sites": [["Yb", "2c", "1/3", "2/3", 0.25], ["Ni", "4f", "1/3", "2/3", 0.5496], ["Ge", "2a", 0, 0, 0]], "relaxed_in": "r²SCAN", "starting_structure": "a calculated one from the Alexandria database"}, "values": {"unscreened_plasma_energy_of_free_electrons_eV": 4.73, "least_unscreened_plasma_energy_over_polarisations_eV": 3.73, "polarisation_of_plasmon_and_onset": "across c", "lowest_plasmon_eV": 14.17, "interband_onset_eV": null, "reflectance_percent": {"450 nm": 43, "550 nm": 48, "633 nm": 57, "650 nm": 60}, "permittivity_at_633_nm": {"ε1": -5.6, "ε2": 9.2}, "interband_ε2": {"0.5 eV": 107, "0.75 eV": 44, "1 eV": 17, "1.25 eV": 17, "1.5 eV": 14, "2 eV": 8.8, "3 eV": 8.1, "5 eV": 6.6}, "plasmonic_quality_−ε1/ε2_at_633_nm": 0.61, "colour_CIELAB": {"L*": 76, "a*": 4, "b*": 7, "C*": 8}, "sunlight_absorbed_by_an_opaque_piece_percent": 37, "daylight_through_a_10_nm_film_percent": 43, "width_of_hyperbolic_range_eV": 0.0, "absorption_of_a_small_sphere_in_water_um2_per_um3": {"400 to 700 nm": 28, "700 to 1350 nm": 6.1}, "mean_interband_ε2_from_800_to_2500_nm": 33}, "ground_state": {"method": "r²SCAN", "program": "dft", "energy_above_hull_meV_per_atom": 42, "magnetic_order": "none"}, "notes_on_the_results": {"notes": ["The free electrons' plasma energy is 4.73 eV (5.2 across c and 3.7 along c). The plasmon is given for light polarised across c, where the crystal conducts best. That polarisation's ε₁ first rises through zero at 4.02 eV, but with an ε₂ of 4.9 that is too damped to count as a plasmon. With such a loss a zero counts only if its width is under a fifth of its energy, and this one's width is 1.53 eV. The lowest zero that is sharp, or has little loss, is the plasmon at 14.17 eV.", "Up to 8 eV, the mean ε₂ of the transitions between bands has local peaks of 6.6 at 5.0 eV and 6.0 at 6.6 eV. For light polarised across c, the ε₂ of the transitions between bands is already over 1 at 0.3 eV, the lowest energy that is looked at, so no onset is given. A clear window, in which it stays under 1 just above the plasmon, is looked for only where the plasmon lies under 5 eV.", "At 633 nm, by axis, ε is −7.3 + 8.7i across c and −2.2 + 10i along c. Depending on the polarisation, it reflects 62% across c and 48% along c, a contrast of 15 points by the unrounded values.", "Between 0.5 and 5 eV, a small sphere of it in water absorbs with its most prominent peak at 3.90 eV, where its cross-section for each volume is 55 μm² per μm³ and ε is −0.84 + 5.1i for the polarisation that absorbs most. The sphere's plasmon needs ε₁ near −3.5 and a small ε₂.", "From 3.22 eV to 4.02 eV, ε₁ is negative for one polarisation and positive for another, and that is the widest of several such stretches. But to count as hyperbolic it has to be larger in size than ε₂ in both, and no such range is 0.05 eV wide. Within that stretch it comes nearest at 3.43 eV, where ε is −2.1 + 6.9i across c and 1.3 + 4.4i along c.", "The remaining notes are on the crystal's structure and ground state.", "Spin–orbit coupling takes the ground state's density of states at the Fermi level from 0.95 to 2.03 per eV per atom. So large a change may come from a sharp peak, and is then unreliable."]}, "run_times": {"this_property": ["r²SCAN single point with independent-particle optics (8 atoms, 605 k-points, 146 bands, k·p interpolation between the k-points): 55 s on 4 vCPUs (AMD EPYC)."]}}